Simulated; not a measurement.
{"material": "amorphous SiO₂/largely crystalline HfO₂ with an oxide layer of 50% La and 50% Ra", "family": "dipole layers between amorphous silica and largely crystalline hafnia", "design": {"dopant": "La", "codopant": "Ra", "share": 50}, "added_cations_1e14_per_cm2": {"La": 3.63, "Ra": 3.63}, "method": "Learned potentials made this structure. NEP89 quenched the two films, and PET-MAD relaxed them, and then, with every mass set to 25 u, melted the middle of the stack at 5000 K, held it at 3200 K for 4.5 ps, cooled it to 1400 K in 9 ps and then to 100 K, and relaxed it. r²SCAN at 500 eV (PAW, Γ point, dipole correction) then relaxed it for up to 12 steps, towards 0.12 eV/Å. Atoms tagged 0 stayed where the potentials put them, and those tagged 2 moved as one body. The undoped stacks' and crystalline oxides' values were calculated beforehand in the DFT code, with the same PAW files. A threshold shift is the vacuum step of a blank, which is the same stack with a layer of HfO₂, less this stack's.", "check_against_measurements": "This method missed its check: for six elements, differences between mean shifts were 0.32 V off, where 0.25 was allowed and predicting no change gives 0.44. That supports a large change's direction, and not its size. The other quantities are unchecked. No measured shift was compared for Ra.", "limits": "There is no silicon channel, gate metal or fixed charge, and the layer was put at the interface by hand. The potentials have no explicit long-range electrostatics. PET-MAD's energies favour large dipoles more than r²SCAN's do, so it probably exaggerates differences between layers. The slab's free faces can set its gap. The melt's height is fixed by an assumed volume for each oxide, which the added thickness mostly repeats.", "note": "This is one small glass. Its step scatters from glass to glass by 0.6 to 1.2 V, depending on the layer, so only the mean of many is a prediction. A state's shares are as the DFT code divides it among the atoms, and another division would give other shares.", "zero_of_the_shifts": "The blank only adds HfO₂ to HfO₂, which should shift nothing, yet its vacuum step lies 0.26 ± 0.05 V from that of the stack with no layer, for an unknown cause. So the zero of these shifts is unsure by about that much, and those from the blank were mostly more negative than the measured ones.", "threshold_shift_of_all_cells_V": {"mean": -1.103, "standard_error": 0.084, "cells": 127, "mean_from_the_stack_with_no_layer": -0.842}, "r2SCAN": {"vacuum_step_hafnia_less_silica_eV": -1.193, "slab_gap_eV": 4.136, "highest_filled_state_shares": {"O": 0.93, "Si": 0.04, "Hf": 0.0, "Ra": 0.04, "La": 0.0}, "lowest_empty_state_shares": {"O": 0.4, "Si": 0.0, "Hf": 0.6, "Ra": 0.0, "La": 0.0}, "threshold_shift_V": -0.487, "largest_force_left_eV_per_angstrom": 0.12, "dopants": {"La": {"effective_coordination_number": 4.83, "oxygen_bond_angstrom": 2.376, "share_of_its_oxygens_on_Si": 0.5, "share_of_its_oxygens_on_Hf": 0.62}, "Ra": {"effective_coordination_number": 5.83, "oxygen_bond_angstrom": 2.805, "share_of_its_oxygens_on_Si": 0.53, "share_of_its_oxygens_on_Hf": 0.58}}, "Si_O_Si_bridges": 41, "oxygens_on_one_Si": 14, "O_O_bonds": 0}, "structure_from_the_learned_potentials": {"cell_angstrom": [10.5, 10.5, 30.0], "elements": "O O Si O O Si O Si Si O O O Si O O O O O O O O O O Si O O O O O Si Si O Si Si O O O O Si O O O O Si Si O Si Si Si O O Si Si O Si O O O Si O O O Si O Si O O Si O O O Si O O Hf O O O Hf O Hf O O O O O O Hf O O Hf O O O O O Hf O Hf O Hf O Hf O Hf Hf O Hf Hf Hf O Hf O O Hf O O Hf O Hf O Hf O O O O O O O O Hf Hf O Hf O O O O Hf O Hf O O O Ra O La O Ra O Ra Ra La O O O La O O O La O", "tags": "101110010000011110111100011001100101111000100010100000101101001000011010121221211211122112111121122211222212222121212122112212211112111222211212111111111111111111", "positions_angstrom": [[6.448, 6.937, 11.087], [4.267, 9.809, 8.904], [2.81, 1.528, 11.781], [0.277, 10.34, 14.433], [1.304, 1.816, 12.297], [1.011, 0.326, 6.857], [6.202, 9.382, 6.984], [7.706, 2.917, 13.508], [4.406, 6.244, 7.326], [1.91, 1.123, 5.756], [3.037, 5.492, 7.716], [6.726, 3.792, 5.296], [10.164, 8.204, 6.744], [4.205, 8.146, 12.038], [1.796, 4.666, 11.975], [3.705, 2.852, 12.124], [9.849, 4.128, 10.774], [7.624, 4.59, 7.714], [2.287, 9.225, 10.595], [1.941, 1.907, 15.412], [3.354, 4.372, 14.262], [2.866, 1.202, 10.186], [8.337, 10.475, 7.974], [10.288, 6.881, 9.286], [7.386, 8.302, 9.023], [1.756, 3.857, 9.421], [7.902, 9.116, 11.566], [5.408, 3.419, 7.578], [9.9, 5.67, 8.28], [2.916, 9.102, 12.11], [5.294, 6.925, 12.258], [10.489, 1.35, 7.562], [3.357, 1.663, 6.282], [0.675, 8.756, 14.348], [8.288, 2.269, 6.643], [0.966, 6.256, 10.217], [9.93, 7.722, 14.095], [6.591, 0.64, 16.678], [7.672, 7.922, 10.572], [9.252, 4.658, 5.792], [2.946, 2.609, 7.563], [0.332, 9.541, 6.131], [3.354, 0.149, 12.534], [2.288, 4.052, 7.892], [7.985, 3.82, 6.324], [8.599, 2.178, 9.278], [8.358, 3.272, 10.445], [4.647, 9.438, 7.363], [2.797, 10.26, 9.434], [0.233, 6.815, 6.109], [1.908, 10.267, 8.081], [6.268, 4.406, 8.567], [8.918, 1.454, 7.881], [4.84, 5.424, 5.96], [3.349, 4.385, 12.66], [10.433, 8.205, 8.358], [1.816, 8.516, 13.161], [6.938, 4.024, 10.018], [7.622, 9.087, 7.638], [9.096, 7.026, 10.43], [4.16, 0.255, 6.51], [5.475, 5.844, 8.534], [0.973, 4.652, 10.557], [4.175, 7.852, 7.116], [10.364, 5.351, 6.748], [8.543, 8.26, 6.585], [1.026, 4.237, 6.891], [6.832, 9.805, 17.523], [1.268, 8.369, 15.824], [4.233, 2.712, 5.366], [7.982, 2.648, 11.896], [5.255, 3.833, 5.981], [8.266, 2.437, 18.967], [6.674, 0.763, 24.643], [6.918, 2.494, 20.545], [6.678, 4.262, 24.653], [1.423, 0.761, 24.644], [8.06, 4.497, 20.44], [2.719, 9.503, 24.275], [8.866, 4.623, 17.394], [6.823, 6.114, 20.608], [9.444, 2.511, 22.884], [6.388, 2.433, 14.311], [0.331, 2.512, 19.102], [5.563, 2.462, 19.06], [9.116, 7.763, 24.696], [6.722, 6.009, 22.692], [4.299, 4.218, 19.242], [7.999, 7.723, 20.277], [6.719, 9.512, 22.686], [1.567, 5.857, 20.563], [3.697, 0.64, 17.278], [0.449, 5.67, 18.887], [0.78, 7.738, 20.96], [6.724, 2.519, 22.69], [0.295, 0.759, 21.028], [9.593, 4.151, 19.177], [1.471, 6.007, 22.692], [2.721, 2.506, 24.278], [6.675, 7.764, 24.645], [6.938, 9.504, 20.564], [0.41, 9.771, 18.915], [7.971, 9.509, 24.27], [4.191, 9.505, 22.884], [0.057, 0.76, 23.17], [7.972, 2.509, 24.274], [2.853, 4.243, 20.794], [7.972, 6.01, 24.277], [2.72, 6.004, 24.279], [0.056, 7.76, 23.171], [3.864, 7.757, 24.702], [4.19, 0.814, 19.231], [3.869, 4.255, 24.704], [3.137, 6.18, 19.277], [5.305, 7.757, 23.174], [8.095, 0.715, 20.815], [4.194, 6.007, 22.891], [0.496, 2.052, 14.078], [1.423, 7.756, 24.647], [0.06, 4.26, 23.174], [5.568, 4.247, 20.988], [1.572, 9.599, 20.571], [9.116, 0.757, 24.695], [9.443, 9.511, 22.878], [5.564, 0.685, 20.945], [3.864, 0.752, 24.697], [1.474, 2.516, 22.691], [2.813, 0.786, 20.735], [0.294, 4.249, 21.054], [3.06, 2.566, 19.0], [4.397, 7.675, 18.779], [5.31, 4.259, 23.178], [3.131, 9.193, 19.348], [1.728, 2.542, 20.586], [5.673, 9.542, 18.735], [4.196, 2.509, 22.89], [1.47, 9.508, 22.688], [9.119, 4.258, 24.698], [5.305, 0.757, 23.172], [5.496, 7.831, 20.976], [9.553, 0.828, 19.288], [1.427, 4.259, 24.652], [4.287, 4.195, 17.145], [9.444, 6.01, 22.888], [2.073, 5.651, 16.267], [0.26, 4.027, 14.271], [8.169, 2.461, 16.558], [7.953, 4.49, 13.822], [9.434, 7.65, 17.946], [4.415, 5.51, 12.125], [6.148, 6.036, 15.884], [7.605, 9.664, 13.927], [9.758, 5.625, 13.092], [5.768, 6.004, 18.908], [4.137, 7.374, 16.929], [8.048, 9.934, 18.66], [4.263, 2.339, 15.735], [8.898, 1.966, 14.207], [7.134, 8.48, 16.663], [6.014, 7.194, 13.663], [1.478, 0.041, 16.821], [9.75, 0.984, 17.148]]}, "structure_after_r2SCAN": {"cell_angstrom": [10.5, 10.5, 30.0], "elements": "O O Si O O Si O Si Si O O O Si O O O O O O O O O O Si O O O O O Si Si O Si Si O O O O Si O O O O Si Si O Si Si Si O O Si Si O Si O O O Si O O O Si O Si O O Si O O O Si O O Hf O O O Hf O Hf O O O O O O Hf O O Hf O O O O O Hf O Hf O Hf O Hf O Hf Hf O Hf Hf Hf O Hf O O Hf O O Hf O Hf O Hf O O O O O O O O Hf Hf O Hf O O O O Hf O Hf O O O Ra O La O Ra O Ra Ra La O O O La O O O La O", "tags": "101110010000011110111100011001100101111000100010100000101101001000011010121221211211122112111121122211222212222121212122112212211112111222211212111111111111111111", "positions_angstrom": [[6.45, 6.938, 11.026], [4.267, 9.809, 8.904], [2.812, 1.543, 11.724], [0.319, 10.424, 14.28], [1.312, 1.889, 12.206], [1.011, 0.326, 6.857], [6.202, 9.382, 6.984], [7.718, 3.009, 13.431], [4.406, 6.244, 7.326], [1.91, 1.123, 5.756], [3.037, 5.492, 7.716], [6.726, 3.792, 5.296], [10.164, 8.204, 6.744], [4.174, 8.144, 11.93], [1.859, 4.669, 11.915], [3.754, 2.841, 12.04], [9.852, 4.119, 10.753], [7.624, 4.59, 7.714], [2.241, 9.232, 10.547], [1.914, 2.005, 15.304], [3.463, 4.378, 14.157], [2.884, 1.214, 10.134], [8.337, 10.475, 7.974], [10.288, 6.881, 9.286], [7.386, 8.302, 9.023], [1.747, 3.839, 9.403], [7.898, 9.142, 11.52], [5.408, 3.419, 7.578], [9.9, 5.67, 8.28], [2.893, 9.096, 12.048], [5.282, 6.938, 12.177], [10.489, 1.35, 7.562], [3.357, 1.663, 6.282], [0.623, 8.822, 14.22], [8.288, 2.269, 6.643], [0.964, 6.245, 10.205], [9.835, 7.863, 13.944], [6.606, 0.488, 16.472], [7.673, 7.929, 10.564], [9.252, 4.658, 5.792], [2.946, 2.609, 7.563], [0.332, 9.541, 6.131], [3.317, 0.15, 12.481], [2.288, 4.052, 7.892], [7.985, 3.82, 6.324], [8.599, 2.178, 9.278], [8.357, 3.273, 10.435], [4.647, 9.438, 7.363], [2.797, 10.264, 9.422], [0.233, 6.815, 6.109], [1.908, 10.267, 8.081], [6.268, 4.406, 8.567], [8.918, 1.454, 7.881], [4.84, 5.424, 5.96], [3.408, 4.384, 12.562], [10.433, 8.205, 8.358], [1.787, 8.498, 13.078], [6.939, 4.027, 10.006], [7.622, 9.087, 7.638], [9.101, 7.028, 10.426], [4.16, 0.255, 6.51], [5.475, 5.844, 8.534], [0.98, 4.634, 10.545], [4.175, 7.852, 7.116], [10.364, 5.351, 6.748], [8.543, 8.26, 6.585], [1.026, 4.237, 6.891], [6.884, 9.669, 17.331], [1.169, 8.394, 15.702], [4.233, 2.712, 5.366], [7.939, 2.61, 11.845], [5.255, 3.833, 5.981], [8.314, 2.356, 18.825], [6.718, 0.672, 24.419], [6.935, 2.398, 20.335], [6.721, 4.172, 24.429], [1.467, 0.67, 24.419], [8.096, 4.414, 20.263], [2.762, 9.412, 24.05], [8.763, 4.56, 17.245], [6.882, 6.034, 20.39], [9.488, 2.42, 22.66], [6.41, 2.582, 14.29], [0.373, 2.434, 18.869], [5.622, 2.379, 18.817], [9.159, 7.672, 24.471], [6.766, 5.918, 22.467], [4.326, 4.156, 19.06], [8.044, 7.63, 20.057], [6.763, 9.422, 22.462], [1.574, 5.78, 20.319], [3.72, 0.584, 17.081], [0.475, 5.568, 18.65], [0.806, 7.656, 20.741], [6.767, 2.428, 22.465], [0.325, 0.678, 20.817], [9.607, 4.07, 18.97], [1.515, 5.916, 22.467], [2.765, 2.416, 24.053], [6.719, 7.673, 24.42], [7.002, 9.4, 20.342], [0.473, 9.719, 18.69], [8.014, 9.418, 24.046], [4.235, 9.414, 22.66], [0.101, 0.67, 22.946], [8.015, 2.418, 24.05], [2.863, 4.172, 20.583], [8.015, 5.919, 24.052], [2.763, 5.914, 24.055], [0.1, 7.669, 22.946], [3.908, 7.666, 24.477], [4.226, 0.726, 19.024], [3.913, 4.164, 24.479], [3.151, 6.111, 19.073], [5.349, 7.666, 22.949], [8.131, 0.605, 20.619], [4.237, 5.916, 22.666], [0.481, 2.156, 13.976], [1.466, 7.666, 24.422], [0.104, 4.169, 22.95], [5.598, 4.142, 20.786], [1.608, 9.514, 20.343], [9.159, 0.666, 24.47], [9.486, 9.42, 22.654], [5.599, 0.606, 20.728], [3.907, 0.661, 24.473], [1.517, 2.426, 22.466], [2.835, 0.703, 20.524], [0.313, 4.163, 20.836], [3.115, 2.476, 18.825], [4.447, 7.591, 18.602], [5.354, 4.168, 22.953], [3.194, 9.11, 19.184], [1.754, 2.457, 20.36], [5.728, 9.429, 18.538], [4.24, 2.419, 22.666], [1.513, 9.417, 22.463], [9.163, 4.167, 24.473], [5.349, 0.666, 22.947], [5.547, 7.734, 20.781], [9.586, 0.735, 19.074], [1.47, 4.169, 24.428], [4.303, 4.146, 16.997], [9.487, 5.919, 22.663], [2.174, 5.686, 16.14], [0.282, 4.136, 14.13], [8.049, 2.38, 16.45], [7.954, 4.602, 13.596], [9.552, 7.592, 17.629], [4.432, 5.515, 11.984], [6.2, 5.881, 15.74], [7.515, 9.642, 13.893], [9.776, 5.764, 12.973], [5.781, 5.9, 18.727], [4.19, 7.364, 16.765], [8.104, 9.832, 18.452], [4.241, 2.367, 15.579], [8.903, 2.087, 14.154], [7.214, 8.362, 16.469], [5.966, 7.224, 13.582], [1.473, 0.08, 16.627], [9.735, 0.961, 16.964]]}, "run_times": ["melt and quench of 2 cells with the learned potential PET-MAD, 64 runs (162 atoms): 2,928 to 5,736 s each on 4 vCPUs (AMD EPYC, Intel Xeon).", "r²SCAN relaxation, 128 runs (162 atoms): 255 to 2,929 s each on 16 vCPUs (AMD EPYC, Intel Xeon).", "HSE06 single point, 4 runs (162 atoms): 498 to 577 s each on 16 vCPUs (AMD EPYC)."]}